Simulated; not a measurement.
{"material": "amorphous Si₇₂La₂₈ oxynitride with 69% N", "nominal_atomic_percent": {"La": 11.75, "N": 40.04, "O": 17.99, "Si": 30.22}, "how_its_cells_were_made": "The learned potential PET-MAD-S 1.6 cooled 6 melts of about 100 atoms (starting temperature 3700 to 4200 K) at 81 to 92 K/ps, with its pressure corrected to DFT's, to 45% of their starting temperature, and then to 300 K in a few ps. VASP, in r²SCAN+rVV10 without spin, then relaxed each glass's atoms and volume at 0 K. Springs kept the hot anions from pairing. So fast a quench leaves more disorder than a real glass has, and the composition may really crystallise or unmix.", "cell": "Number 1 of 6. One cell's values scatter about the glass's.", "atoms_in_the_cell": {"La": 12, "N": 40, "O": 18, "Si": 30}, "structure": {"method": "A learned potential's quench, last relaxed in r²SCAN+rVV10 by our DFT code.", "cubic_cell_side_angstrom": 10.909, "positions_angstrom": {"La": [[0.64, 8.85, 4.64], [1.23, 3.46, 4.93], [1.44, 5.73, 2.2], [7.03, 6.1, 8.54], [6.82, 6.9, 4.89], [6.48, 0.09, 4.5], [8.4, 9.94, 9.6], [1.22, 9.18, 8.53], [3.37, 0.86, 0.93], [9.97, 1.02, 6.42], [5.35, 5.07, 1.16], [2.91, 0.42, 6.03]], "N": [[2.22, 7.72, 6.73], [9.98, 6.26, 0.9], [7.98, 4.04, 1.7], [3.71, 5.73, 8.31], [4.87, 6.18, 3.21], [9.22, 10.21, 4.79], [2.35, 10.45, 2.81], [4.4, 10.2, 10.23], [9.66, 2.59, 0.02], [3.99, 8.45, 1.42], [3.34, 5.8, 5.57], [9.52, 6.09, 8.58], [6.18, 8.56, 3.21], [10.51, 3.43, 2.78], [7.89, 0.2, 2.59], [1.23, 5.02, 7.06], [1.1, 1.5, 1.42], [1.0, 8.1, 1.91], [10.31, 8.31, 10.33], [2.74, 0.6, 8.58], [0.7, 6.29, 4.54], [6.5, 2.67, 6.78], [4.82, 10.21, 7.32], [9.33, 7.59, 5.45], [7.22, 6.68, 1.3], [7.01, 1.49, 0.45], [2.14, 3.41, 9.1], [3.14, 5.46, 0.09], [7.07, 9.16, 6.02], [7.0, 3.49, 9.84], [3.46, 3.19, 6.69], [5.53, 4.13, 4.91], [8.92, 5.57, 3.52], [10.0, 3.36, 8.05], [6.64, 9.41, 0.65], [5.5, 1.49, 8.99], [5.33, 7.4, 6.87], [9.0, 8.64, 2.16], [8.42, 1.31, 8.59], [8.26, 2.98, 4.62]], "O": [[9.39, 9.65, 7.43], [6.86, 8.62, 8.63], [3.03, 4.2, 3.48], [7.43, 5.16, 6.48], [5.08, 7.26, 10.25], [4.62, 2.86, 0.44], [10.65, 10.5, 2.67], [1.18, 1.97, 6.89], [2.66, 7.93, 9.64], [0.89, 10.22, 6.4], [3.14, 8.14, 3.64], [0.84, 5.79, 9.84], [9.92, 4.93, 5.96], [4.71, 1.54, 5.04], [0.21, 1.2, 9.13], [0.98, 1.23, 4.32], [5.28, 0.4, 2.24], [1.06, 3.93, 0.65]], "Si": [[5.01, 8.87, 0.06], [9.13, 10.15, 3.07], [8.91, 3.77, 3.28], [6.97, 2.19, 8.35], [7.17, 3.78, 5.62], [3.77, 6.84, 6.91], [7.27, 8.29, 1.85], [4.19, 5.05, 4.3], [8.03, 2.92, 0.37], [4.4, 0.12, 8.76], [2.5, 8.88, 2.23], [9.9, 6.15, 4.86], [4.91, 2.87, 5.97], [3.55, 6.62, 9.81], [8.56, 5.75, 1.77], [1.84, 4.57, 10.3], [10.3, 6.56, 10.02], [5.8, 2.31, 10.43], [4.64, 7.85, 2.92], [0.03, 2.77, 1.26], [1.63, 1.86, 8.48], [6.67, 0.15, 1.46], [2.76, 4.33, 7.73], [1.71, 6.28, 5.94], [8.75, 9.08, 6.01], [9.78, 2.24, 9.22], [5.94, 8.94, 7.26], [10.37, 4.9, 7.58], [10.34, 8.03, 1.16], [1.02, 0.58, 2.8]]}}, "density": {"method": "The volume that VASP's r²SCAN+rVV10 gave after the learned potential's quench.", "known_error": "It was 4% from the measured density (root mean square) in 45 oxide glasses and dense films.", "g_per_cm3": 4.29}, "thermal_conductivity": {"method": "Calculated by the harmonic theory of Allen and Feldman, in r²SCAN+rVV10 without spin, by our plane-wave PAW DFT code. That relaxed the cell's atoms again at its volume, to 0.003 eV/Å, and found its force constants by perturbation theory, at 500 eV and Γ. They were interpolated to 4×4×4 wavevectors, with the long-ranged forces of the Born charges. A mode's diffusivity sums its couplings to the others by the heat flux, and we gave that sum's delta function a Gaussian's standard deviation of 1.5 meV, which is four spacings of the lower half of the modes. The modes have Bose–Einstein statistics, and the structure is frozen at every temperature. Anharmonicity, the long free paths of sound waves, any electrons' heat and a film's interfaces are left out.", "known_error": "It usually reads low, and it failed its check on films. For about 55 bulk oxide glasses at room temperature, it gave a median 0.8 of the measured value, and 0.65 to 1.1 for eight in ten. About a quarter of those were measured as diffusivities, which we multiplied by our own heat capacities. For 19 oxide and nitride films the median was 0.8 too, but that range was 0.5 to 1.6, and it predicted the changes between one laboratory's films no better than assuming none. In–Zn and In–Ga–Zn oxides read 0.45 to 0.75, and no oxide of Hf or Zr could be checked. Other temperatures are nearly unchecked, and the cold values can be much lower still, as Si₃N₄'s was at 100 K.", "at_300_k_w_per_m_k": 0.867, "along_x_y_and_z_at_300_k_w_per_m_k": [0.987, 0.822, 0.793], "by_temperature_w_per_m_k": {"100 K": 0.35, "150 K": 0.537, "200 K": 0.681, "250 K": 0.788, "300 K": 0.867, "400 K": 0.972, "500 K": 1.03, "600 K": 1.07}}, "dielectric_response": {"method": "Perturbation theory in r²SCAN+rVV10 by our DFT code, on a shifted 2×2×2 mesh, with the ions' part from the harmonic modes at Γ. One soft mode can dominate that part in a cell.", "known_error": "These weren't themselves checked against measurements. In 356 oxide cells both constants were a median 2% above those of a method in VASP, whose static constant erred by about 25% against measured oxides. That one was 1.6 to 1.8 times too high for five of nine films with much La or Zr, and only 0.4 to 0.6 of the four highest measured constants, those of Nb₂O₅, SrTa₂O₆, LaLuO₃ and a bismuth borate.", "electronic_dielectric_constant": 4.28, "static_dielectric_constant": 13.1, "mean_born_charges_e": {"La": 4.08, "N": -2.59, "O": -2.29, "Si": 3.2}}, "run_times": ["r²SCAN+rVV10 relaxation, perturbation theory with a field and Allen–Feldman sums in our DFT code (100 atoms): 450 s on 16 vCPUs (AMD EPYC)."]}